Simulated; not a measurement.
{"formula": "Sn4BiSb3", "space_group": "Pm-3m", "property": "Bader charges", "method": {"name": "r²SCAN+rVV10, with Bader's analysis of the density", "program": "our DFT code", "known_error": "In our tests on over 100 crystals, our DFT code's and VASP's mean charges of an element differed by 0.01 e in the median, and by about 0.3 e at most, in perchlorates, where our DFT code's match a calculation with all the electrons."}, "notes": ["Sites are numbered by element in the order of the structure's list, and are given only where an element's atoms differ by 0.05 e or more.", "A Bader charge is not an oxidation state: in a salt it's usually smaller, and in an alloy it also counts how the atoms share the space.", "Our own script averages the atoms' charges, and gives any maximum of the density on a bond between two like atoms of a non-metal or metalloid to those atoms.", "Electrons between the atoms, as in an electride, count as an atom's unless the density has a maximum there.", "The values leave out spin–orbit coupling."], "structure": {"cell": {"a": 6.151}, "sites": [["Sn", "1a", 0, 0, 0], ["Sn", "3c", 0, 0.5, 0.5], ["Bi", "1b", 0.5, 0.5, 0.5], ["Sb", "3d", 0.5, 0, 0]], "relaxed_in": "r²SCAN+rVV10", "starting_structure": "a calculated one from the Alexandria database"}, "values": {"mean_charges_e": {"Sn": 0.32, "Bi": -0.19, "Sb": -0.36}, "charges_of_unlike_sites_e": {"Sn1": 0.36, "Sn2": 0.31}, "mean_basin_volumes_Å3": {"Sn": 26.2, "Bi": 31.8, "Sb": 32.1}}, "ground_state": {"method": "r²SCAN+rVV10", "program": "our DFT code", "energy_above_hull_meV_per_atom": 28, "magnetic_order": "none"}, "run_times": {"this_property": ["Our DFT code, r²SCAN+rVV10 single point with Bader charges (8 atoms, 500 k-points): 14 s on 4 vCPUs (AMD EPYC)."]}}